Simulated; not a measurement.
{"title": "Al dissolved in Nb₂N", "series": ["Al in conducting nitrides, between the sites", "Al in conducting nitrides, on a metal's site", "Al in conducting nitrides, on a non-metal's site", "Guests in Nb₂N, between the sites", "Guests in Nb₂N, on the N site", "Guests in Nb₂N, on the Nb site"], "method": "Plane-wave PAW DFT in our DFT code, in a neutral periodic cell of the ideal crystal, of fixed size, at 0 K, with no zero-point energy or spin–orbit coupling. The learned potential PET-OMat-S 1.0 proposed starting structures, and gives none of the values. r²SCAN relaxed them with quicker settings: a 2×2×2 k-mesh, a smearing of 0.2 eV, coarser grids, larger cores for a host's late metals, and plane waves that fade out around 390 eV. r²SCAN's energies are single points at those structures, on a 6×6×6 mesh (interpolated from a coarser one) with that cutoff at 510 eV and a search for lower electronic and magnetic states, and are extrapolated from a smearing of 0.1 eV to none. PBEsol, RPBE and optB86b-vdW gave single points on the coarse mesh, with spin only where r²SCAN has moments and with those structures stretched to each one's own lattice, and take r²SCAN's correction for the mesh.", "definitions": "A solution energy is that of putting one guest atom in the crystal, and is positive where that costs energy. The guest comes from face-centred cubic Al. A removed host atom goes to a reservoir at either of two limits. Each is where the host meets that pure element (body-centred cubic Nb; N₂ gas) or, if that comes first, where the other element's vacancies cost nothing. Each method has its own limits, which are named as in r²SCAN. These are outer bounds, which ignore antisites, the host's other compounds and any that the guest would form. A relaxation volume is by how much the defect would swell the crystal at a fixed shape (which the bulk modulus also assumes), from the cell's pressure. The strain energy is roughly what that swelling would take off the solution energy, and hasn't been taken off. A route's highest saddle includes the making of any vacancy, and so is its activation energy in equilibrium, along its easiest direction. Routes and sites that aren't listed aren't compared, and may be lower.", "known_errors": "These solution energies haven't been checked against measurements. Interstitials' barriers in compounds haven't been checked against measurements. In compounds, activation energies were on average 51% off the measured ones, and 9 of 10 were too high. That misses our mark for the values. In tests, a final mesh 1.6 times as dense moved 9 solution energies by 0.03 eV on average (0.9% of their size, and 0.06 eV at most). Cells of twice the size moved 15 solution energies by 0.05 eV on average (1.4% of their size, and 0.19 eV at most). VASP in our DFT code's place moved 9 solution energies by 0.01 eV on average (0.3% of their size, and 0.03 eV at most).", "host": {"name": "Nb₂N", "structure": "ε-Fe₂N type, a hexagonal metal with half its octahedral holes filled", "space_group": "P-31m (162)", "r²SCAN lattice constants, Å": [5.304, 5.304, 4.977], "r²SCAN bulk modulus, GPa": 270, "supercell": "108 sites, at least 11.72 Å from their images", "formation energy, eV per atom": {"r²SCAN": -1.05, "PBEsol": -1.07, "RPBE": -0.81, "optB86b-vdW": -1.05}, "r²SCAN mean Bader charges, e": {"Nb": 0.89, "N": -1.78}, "r²SCAN chemical potentials, in eV from the pure elements'": {"Nb-rich": {"Nb": 0.0, "N": -3.15}, "N-rich": {"Nb": -1.58, "N": 0.0}}}, "sites": {"on the Nb site": {"solution energy, eV": {"against pure Nb": {"r²SCAN": 1.31, "PBEsol": 1.31, "RPBE": 1.23, "optB86b-vdW": 1.3}, "Nb-rich": {"r²SCAN": 1.31, "PBEsol": 1.31, "RPBE": 1.23, "optB86b-vdW": 1.3}, "N-rich": {"r²SCAN": -0.27, "PBEsol": -0.3, "RPBE": 0.01, "optB86b-vdW": -0.27}}, "agreement": "r²SCAN, PBEsol, RPBE and optB86b-vdW put its value against pure Nb from 1.23 to 1.31 eV, a spread of 6% of r²SCAN's value.", "in r²SCAN": {"guest's nearest atoms' distances, Å": {"N": [2.17, 2.17, 2.25]}, "guest's Bader charge, e": 1.22, "guest's Bader volume, Å³": 10.1, "guest's moment, μB": 0.0, "relaxation volume, Å³": -2.3, "those distances in the perfect crystal, Å": {"N": [2.16, 2.17, 2.17]}, "guest's distance from the site, Å": 0.04, "largest move of a host atom, Å": 0.08, "strain energy of the fixed cell, eV": 0.0, "atoms around the guest (x y z from it, Å)": "N 1.76 0.02 -1.27; N -0.89 -1.51 -1.27; N -0.93 1.61 1.26; Nb 0.86 -1.49 2.43; Nb -1.78 0.02 2.41; Nb 0.87 1.55 2.41; Nb 2.62 -1.48 -0.02; Nb -0.02 -3.01 -0.02; Nb 2.63 1.55 -0.03; Nb -2.66 -1.50 -0.03; Nb 0.87 1.52 -2.50; Nb -1.75 0.01 -2.51; Nb -2.65 1.55 -0.02; Nb 0.88 -1.52 -2.51; Nb -0.02 3.07 -0.02"}}, "on the N site": {"solution energy, eV": {"against pure N": {"r²SCAN": 6.55, "PBEsol": 6.95, "RPBE": 5.87, "optB86b-vdW": 6.71}, "Nb-rich": {"r²SCAN": 3.4, "PBEsol": 3.74, "RPBE": 3.43, "optB86b-vdW": 3.56}, "N-rich": {"r²SCAN": 6.55, "PBEsol": 6.95, "RPBE": 5.87, "optB86b-vdW": 6.71}}, "agreement": "r²SCAN, PBEsol, RPBE and optB86b-vdW put its value against pure N from 5.87 to 6.95 eV, a spread of 16% of r²SCAN's value.", "in r²SCAN": {"guest's nearest atoms' distances, Å": {"Nb": [2.42, 2.42, 2.42, 2.42, 2.42, 2.42]}, "guest's Bader charge, e": 0.39, "guest's Bader volume, Å³": 11.2, "guest's moment, μB": 0.0, "relaxation volume, Å³": 16.1, "those distances in the perfect crystal, Å": {"Nb": [2.17, 2.17, 2.17, 2.17, 2.17, 2.17]}, "guest's distance from the site, Å": 0.0, "largest move of a host atom, Å": 0.3, "strain energy of the fixed cell, eV": 0.15, "atoms around the guest (x y z from it, Å)": "Nb -1.13 1.62 -1.40; Nb 1.97 0.17 -1.40; Nb -1.97 0.16 1.40; Nb -0.84 -1.79 -1.40; Nb 1.13 1.62 1.40; Nb 0.84 -1.79 1.40; N 2.73 1.58 0.00; N -2.73 1.57 0.00; N 0.00 -3.15 0.00", "each Wyckoff site's energy over the lowest, with the quicker settings, eV": [["1a", 0.84], ["2d", 0.0]]}}, "added, as an interstitial": {"solution energy, eV": {"r²SCAN": 4.96, "PBEsol": 5.17, "RPBE": 4.93, "optB86b-vdW": 4.94}, "agreement": "r²SCAN, PBEsol, RPBE and optB86b-vdW put it from 4.93 to 5.17 eV, a spread of 5% of r²SCAN's value.", "in r²SCAN": {"form": "The guest is on a site of N, 0.38 Å from its centre. An atom of N (2.8 Å from the guest) lies off the sites, 2.17 Å from an atom of Nb.", "guest's nearest atoms' distances, Å": {"Nb": [2.38, 2.38, 2.38, 2.49, 2.49, 2.49], "N": [2.82]}, "guest's Bader charge, e": 0.48, "guest's Bader volume, Å³": 10.9, "guest's moment, μB": 0.0, "relaxation volume, Å³": 18.3, "atoms around the guest (x y z from it, Å)": "Nb -0.86 1.93 -1.09; Nb 2.10 -0.22 -1.09; Nb -1.25 -1.71 -1.09; Nb 1.01 -1.55 1.66; Nb 0.84 1.65 1.66; Nb -1.85 -0.10 1.66; N 0.00 0.00 2.82; N 2.73 -1.60 0.41; N 0.02 3.16 0.41; N -2.75 -1.57 0.41", "strain energy of the fixed cell, eV": 0.19}}}, "compared": {"Nb-rich": {"lowest of these sites": {"r²SCAN": "Nb site", "PBEsol": "Nb site", "RPBE": "Nb site", "optB86b-vdW": "Nb site"}, "each route's highest saddle over the guest on its lowest site, eV": {"as an interstitial": {"r²SCAN": 5.52, "PBEsol": 5.45, "RPBE": 5.35, "optB86b-vdW": 5.24}, "by Nb vacancies": {"r²SCAN": 5.9, "PBEsol": 6.18, "RPBE": 5.49, "optB86b-vdW": 5.98}}, "lowest of these routes": {"r²SCAN": "as an interstitial", "PBEsol": "as an interstitial", "RPBE": "as an interstitial", "optB86b-vdW": "as an interstitial"}}, "N-rich": {"lowest of these sites": {"r²SCAN": "Nb site", "PBEsol": "Nb site", "RPBE": "Nb site", "optB86b-vdW": "Nb site"}, "each route's highest saddle over the guest on its lowest site, eV": {"as an interstitial": {"r²SCAN": 7.1, "PBEsol": 7.06, "RPBE": 6.57, "optB86b-vdW": 6.81}, "by Nb vacancies": {"r²SCAN": 4.32, "PBEsol": 4.57, "RPBE": 4.27, "optB86b-vdW": 4.4}}, "lowest of these routes": {"r²SCAN": "by Nb vacancies", "PBEsol": "by Nb vacancies", "RPBE": "by Nb vacancies", "optB86b-vdW": "by Nb vacancies"}}}, "run_times": ["r²SCAN relaxation of the perfect supercell, in our DFT code (108 atoms): 61 s on 16 vCPUs (AMD EPYC).", "r²SCAN single points at the full cutoff, on the fine mesh with a search for lower electronic states, and on the coarse mesh, in our DFT code, 5 runs (108 to 109 atoms): 679 to 1,511 s each on 16 vCPUs (AMD EPYC, Intel Xeon).", "single points in PBEsol, RPBE, optB86b-vdW, in our DFT code, 4 runs (108 to 109 atoms): 146 to 1,111 s each on 8 vCPUs (AMD EPYC).", "relaxations of a reference crystal or molecule in each functional, in our DFT code, 8 runs (1 to 9 atoms): 4 to 87 s each on 8 vCPUs (AMD EPYC).", "a search for single sites' forms with the learned potential PET-OMat-S 1.0, which only proposes structures, 2 runs (108 atoms): 96 to 199 s each on 4 vCPUs (AMD EPYC).", "r²SCAN relaxations of one site, in our DFT code, 2 runs (108 atoms): 103 to 266 s each on 8 vCPUs (AMD EPYC).", "r²SCAN single points at the full cutoff, on the fine mesh with a search for lower electronic states, and on the coarse mesh, in our DFT code, 2 runs (108 to 109 atoms): 568 to 588 s each on 32 vCPUs (AMD EPYC).", "a search for forms and paths with the learned potential PET-OMat-S 1.0, which only proposes structures (109 atoms): 1,193 s on 8 vCPUs (AMD EPYC).", "a stretch of the search for the lowest path, which is many r²SCAN relaxations and elastic bands, in our DFT code, 3 runs (109 atoms): 733 to 2,839 s each on 16 vCPUs (AMD EPYC, Intel Xeon).", "single points in HSE06, in our DFT code (109 atoms): 53 s on one H200."]}